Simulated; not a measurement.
{"step": "SiOC(CH3)(CHC(CH3)(O))* → acac* + Si*", "abbreviations": {"acac": "acetylacetonate, C5H7O2"}, "face": "Co(0001)", "about": "Part of a network of reactions for the thermal atomic layer deposition of Co on itself. The slab was cut from the crystal at rev-vdW-DF2's lattice (a = 2.478, c = 4.003 Å), and is 6.0 Å thick, with its lowest 50% of atoms held. It's a magnet in rev-vdW-DF2, with up to 1.7 μB on an atom, and the learned potentials that proposed its structures take no spin. In rev-vdW-DF2's tests of this slab with Cl, CO and an adatom, a finer k-mesh than the energies' moved an energy of adsorption by up to 0.02 eV (1.2%), a wider cell (where the site was the same) by 0.01 eV (0.7%), and more held layers by 0.02 eV (0.9%), where the percentages are of those energies' mean size. r²SCAN+rVV10 makes the clean slab a stronger magnet than rev-vdW-DF2 does (1.80 μB an atom against 1.67), and can stand apart on it: counted from CH₄ and H₂, it puts a C atom 0.67 eV higher, against at most 0.13 on the pure metals without spin.", "method": "Plane-wave PAW DFT in our DFT code. rev-vdW-DF2 made the structures and vibrations, from starts that learned potentials proposed, and r²SCAN+rVV10, optB88-vdW and RPBE are single points on those structures. optB88-vdW is close kin to rev-vdW-DF2, so their agreement shows little, and RPBE has no dispersion, so it binds large fragments too weakly. A star marks what is adsorbed. Each fragment is alone in its cell on a clean face, where a film that grows is crowded and rough. Energies are electronic, with no zero-point energy unless they say so. The slab is Co64, with its lowest 32 atoms held, in a cell of 0.85 nm² by 22.5 Å, with a dipole correction. Its k-mesh is 2×2 shifted for structures and 3×3 shifted for energies, which are extrapolated from a Gaussian smearing of 0.2 eV. Each energy had a search for lower electronic states. rev-vdW-DF2's also tested for a magnet, and the other methods have spin only where it found one. Wavenumbers are with the slab held still, so by the reduced mass the stretch of a bond to one of its atoms is too low, by up to about half where that atom is much the lighter. Reactants and products are each at their lowest found, and apart, from runs that aren't among those timed here. Atoms count as bonded within 1.22 times the sum of their covalent radii plus 0.1 Å, and hollows of different stacking aren't told apart.", "search": "The learned potential PET-MAD began 18 scans and 40 guesses with the bonds half made, and refined the lowest, which it also tried at 24 other places. Another learned potential climbed from 32 copies of the lowest tops. DFT tried 4 of the lowest paths, and a lower one may exist. Moves between sites and conformers are taken to be faster than the step. One calculator jumped between all these structures, which is the likely cause of any warning on its trajectory's energy.", "known_errors": ["Against 15 barriers of small molecules on Ru, Rh, Ir and NiAl, derived from measurements (three are those of functionals that match molecular beams, one of them RPBE), the mean absolute error was 0.41 eV (46% of the mean size) in rev-vdW-DF2, 0.50 (55%) in r²SCAN+rVV10, 0.35 (39%) in optB88-vdW and 0.16 (18%) in RPBE. On average rev-vdW-DF2 put the 7 from the gas 0.56 eV (77%) too low, the 5 splittings on the surface 0.29 eV (31%) too low and the 3 recombinations 0.28 eV (22%) too high. In rev-vdW-DF2, 29 differences between them of over 0.2 eV (0.87 on average) were 58% off, and 86% had the right sign. So rev-vdW-DF2 missed our pass mark (0.2 eV and 25%, with differences under 50% off and 85% right in sign). RPBE met it. Trends between faces are barely tested. No measured case had a halogen, a precursor or a large ligand, or was on Mo or a silicide.", "A random 162 steps were searched again on PET-MAD alone, about three times as hard and from another seed. In rev-vdW-DF2 its top was over 0.1 eV lower (about 14% of a typical barrier) in 24, and that much higher in 11. Only 10 of the lower ones were converged saddles that lead to the products, and those were at most 0.5 eV lower.", "As a test of the program alone, VASP made r²SCAN+rVV10 single points on the same structures for 1099 steps of smaller fragments without spin. Its barriers differed from our DFT code's by a mean 0.004 eV (0.6% of their mean size), and by at most 0.03."], "outcome": "The top is a saddle that was converged on DFT's forces, with a negative curvature along its mode. DFT relaxations from its two sides gave the structures before and after it. Those could stop at 0.05 eV/Å, so either may be a shelf and no true minimum.", "top_above_the_reactants_eV": {"rev-vdW-DF2": 0.4, "r²SCAN+rVV10": 0.42, "optB88-vdW": 0.47, "RPBE": 0.83, "range": "0.43 eV, 81% of their mean size (0.07 eV without RPBE)"}, "reaction_energy_eV": {"rev-vdW-DF2": 0.03, "r²SCAN+rVV10": 0.04, "optB88-vdW": 0.11, "RPBE": 0.42, "range": "0.39 eV, 260% of their mean size (0.08 eV without RPBE)", "signs": "too near zero to tell"}, "rates": {"about": "By transition-state theory, at kT/h over the highest in free energy of the top and the two sides, with no tunnelling, diffusion or count of equivalent paths. Where two fragments meet, a constant is per site, and is to be multiplied by both coverages. The adsorbate's atoms vibrate harmonically on a rigid slab, with imaginary modes and those under 50 cm⁻¹ raised to that, which understates the entropy of what is loosely bound.", "°C": [200, 300, 400], "forward": {"rev-vdW-DF2_zero_point_change_to_the_top_eV": -0.05, "rev-vdW-DF2_prefactor_over_the_top_at_300_°C_per_s": "1.6e+12", "log10_rate_constant_per_s": {"rev-vdW-DF2": [8.5, 9.2, 9.6], "r²SCAN+rVV10": [8.3, 9.0, 9.5], "optB88-vdW": [7.7, 8.5, 9.1], "RPBE": [3.8, 5.3, 6.4], "range": [4.7, 3.9, 3.2], "range_without_RPBE": [0.8, 0.7, 0.5]}}, "backward": {"rev-vdW-DF2_zero_point_change_to_the_top_eV": -0.02, "rev-vdW-DF2_prefactor_over_the_top_at_300_°C_per_s": "4.4e+12", "log10_rate_constant_per_s": {"rev-vdW-DF2": [9.0, 9.7, 10.1], "r²SCAN+rVV10": [8.9, 9.6, 10.0], "optB88-vdW": [9.0, 9.7, 10.1], "RPBE": [8.5, 9.2, 9.8], "range": [0.5, 0.5, 0.3], "range_without_RPBE": [0.1, 0.1, 0.1]}}}, "in_rev-vdW-DF2": {"apart": {"SiOC(CH3)(CHC(CH3)(O))*": "C to 1 Co; O to 3 Co; Si to 3 Co", "acac*": "C to 1 Co (×2); O to 2 Co (×2); C to 2 Co", "Si*": "Si to 3 Co"}, "along_the_path": {"before": {"eV_against_the_top_on_the_structures_mesh": -0.01, "parting_O14–Si15_Å": 1.91, "bonded": "C to 1 Co (×2); O to 2 Co (×2); C to 2 Co; Si to 3 Co"}, "top": {"eV_against_the_top_on_the_structures_mesh": 0.0, "parting_O14–Si15_Å": 2.15, "bonded": "C to 1 Co (×2); O to 2 Co (×2); C to 2 Co; Si to 3 Co"}, "after": {"eV_against_the_top_on_the_structures_mesh": -0.23, "parting_O14–Si15_Å": 3.4, "bonded": "C to 1 Co (×2); O to 2 Co (×2); C to 2 Co; Si to 3 Co"}}, "at_the_top": {"bonds_to_the_slab_Å": {"C5–Co(s)": [2.02], "O6–Co(s)": [1.97, 2.07], "C7–Co(s)": [2.23, 2.28], "C9–Co(s)": [2.0], "O14–Co(s)": [2.05, 2.13], "Si15–Co(s)": [2.24, 2.27, 2.47]}, "own_bonds_Å": {"C1–C5": 1.51, "C5–O6": 1.36, "C5–C7": 1.46, "C7–C9": 1.46, "C9–C10": 1.51, "C9–O14": 1.39, "O14–Si15": 2.15}, "bader_charge_e": -0.73, "bader_charges_e": {"C1": 0.03, "C5": 0.47, "O6": -1.05, "C7": -0.16, "C9": 0.4, "C10": 0.03, "O14": -1.12, "Si15": 0.53}, "work_function_eV": {"clean": 5.21, "with_it": 4.24}, "d_band_centre_of_the_bonded_atoms_when_clean_eV": -1.39, "moment_of_the_cell_μB": {"clean": 106.89, "with_it": 104.49}, "largest_move_of_a_slab_atom_Å": 0.2, "wavenumbers_cm-1": "56i 100 122 129 159 170 195 214 228 244 254 281 290 332 362 384 444 473 543 612 778 811 881 925 973 991 1001 1070 1160 1190 1216 1343 1347 1360 1404 1407 1420 1422 2902 2906 2958 2965 3018 3021 3030", "structure_Å": "C1 0.00 0.00 2.95; H2 0.02 1.10 3.04; H3 -1.00 -0.32 2.63; H4 0.19 -0.44 3.95; C5 1.04 -0.49 1.98; O6 0.96 -1.82 1.66; C7 2.35 0.16 1.98; H8 2.35 1.14 2.47; C9 3.66 -0.49 1.98; C10 4.72 -0.01 2.94; H11 4.72 1.09 3.01; H12 5.72 -0.33 2.61; H13 4.53 -0.43 3.94; O14 3.69 -1.86 1.74; Si15 4.70 -3.76 1.78; Co(s) 1.08 0.20 0.09; Co(s) -0.19 -2.06 0.08; Co(s) 2.31 -2.17 0.15; Co(s) 3.55 0.18 0.10; Co(s) 4.78 -2.03 0.01; Co(s) 3.50 -4.29 -0.03; Co(s) 6.07 -4.19 0.02"}}, "run_times": ["a search for a fragment's poses with the learned potential PET-MAD (79 atoms): 755 s on 16 vCPUs (AMD EPYC).", "a search for a step's saddles with the learned potential PET-MAD (79 atoms): 797 s on 16 vCPUs (Intel Xeon).", "rev-vdW-DF2 search for a saddle and its ends in our DFT code, with the learned potential PET-MAD choosing the steps, 2 runs (79 atoms): 1,133 to 3,634 s each on 16 vCPUs (Intel Xeon).", "rev-vdW-DF2 relaxation of a slab in our DFT code (64 atoms): 82 s on 16 vCPUs (Intel Xeon).", "rev-vdW-DF2 single point on a slab in our DFT code, with a search for lower electronic states, 3 runs (64 to 79 atoms): 138 to 526 s each on 16 vCPUs (Intel Xeon).", "r²SCAN+rVV10 single point on a slab in our DFT code, with a search for lower electronic states, 2 runs (64 to 79 atoms): 241 to 598 s each on 16 vCPUs (AMD EPYC, Intel Xeon).", "optB88-vdW single point on a slab in our DFT code, with a search for lower electronic states, 2 runs (64 to 79 atoms): 269 to 277 s each on 16 vCPUs (AMD EPYC, Intel Xeon).", "RPBE single point on a slab in our DFT code, with a search for lower electronic states, 2 runs (64 to 79 atoms): 124 to 189 s each on 16 vCPUs (AMD EPYC, Intel Xeon).", "searches for saddles and their ends with a learned potential, and not DFT (79 atoms): 18 s on one shared H100.", "rev-vdW-DF2 force constants of an adsorbate by finite differences in our DFT code, 3 runs (79 atoms): 484 to 969 s each on 16 vCPUs (AMD EPYC, Intel Xeon)."]}